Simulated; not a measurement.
{"series": "H going under ZrSi₂(021)", "what_changes": "the coverage", "about": "These values are gathered from the members' own records, and the series may have further members that aren't given here. A pair of members is compared in the methods that have both. The methods disagree on it if two put it in opposite orders, each by more than any stated margin, and it's otherwise too close to tell if one is within that margin. Signs are counted likewise. A percentage is null where the mean size is within the margin. Agreement between methods doesn't show that they're right.", "quantities": [{"quantity": "the shallow state's energy over that on the face, in eV", "methods_and_checks": ["Plane-wave PAW DFT in VASP 6.6.1, with its usual datasets at 450 eV. rev-vdW-DF2 made the structures, from the proposals of the learned potential PET-MAD. RPBE, BEEF-vdW and r²SCAN+rVV10 are single points on those, with all lengths scaled to each one's own lattice. The face is an ideal one, in a small cell with no other defect, and energies are electronic unless they say otherwise. The shallow zone is the first 2 to 3 Å under the face, and the deep one the next as many. The values are for one atom going under, while any others stay on the face. Our check against measurements, mostly quoted ones, had only lone atoms in pure metals, with no halogen and only two on a lattice site. It added the interstitials' zero-point energies. For the deepest H's energy against the enthalpy of solution in the bulk, in 14 cases (H), rev-vdW-DF2 was off by a mean 0.11 eV (24% of their mean size), and by 21% in the changes between them, which met our mark. The first figure is 42% in RPBE, 52% in BEEF-vdW and 23% in r²SCAN+rVV10. For the face's state against the deepest, beside the enthalpy of segregation, in 15 cases (C, S, Si and H), rev-vdW-DF2 was off by a mean 0.29 eV (23% of their mean size), and by 56% in the changes between them, which missed our mark. The first figure is 25% in RPBE, 25% in BEEF-vdW and 30% in r²SCAN+rVV10. Those on a lattice site were off by 0.70 eV (50%) and 0.75 eV (79%), against measurements that we had marked beforehand as weak. For the barriers against measured ones, most of which are of diffusion in the bulk and were set beside the inner hop's, in 15 cases (C, H, N and O), rev-vdW-DF2 was off by a mean 0.24 eV (18% of their mean size), and by 34% in the changes between them, which missed our mark. The first figure is 17% in RPBE, 19% in BEEF-vdW and 19% in r²SCAN+rVV10."], "members": [{"member": "1.6 on each nm²", "rev-vdW-DF2": 0.82, "RPBE": 0.89, "BEEF-vdW": 0.94, "r²SCAN+rVV10": 0.93}, {"member": "9.8 on each nm²", "rev-vdW-DF2": 0.91, "RPBE": 0.97, "BEEF-vdW": 1.05, "r²SCAN+rVV10": 0.97}], "agreement": {"margin": 0.05, "all methods": {"on_each_member's_sign": {"agree": 2, "disagree": 0}, "on_each_pair's_order": {"agree": 0, "disagree": 0, "too_close_to_tell": 1}}, "RPBE against rev-vdW-DF2": {"on_each_member's_sign": {"agree": 2, "disagree": 0}, "on_each_pair's_order": {"agree": 1, "disagree": 0}, "mean_difference": 0.065, "mean_absolute_difference_as_percent_of_the_mean_size": 7.5, "mean_absolute_difference_in_changes_between_members_as_percent_of_their_mean_size": 11.1}, "BEEF-vdW against rev-vdW-DF2": {"on_each_member's_sign": {"agree": 2, "disagree": 0}, "on_each_pair's_order": {"agree": 1, "disagree": 0}, "mean_difference": 0.13, "mean_absolute_difference_as_percent_of_the_mean_size": 15.0, "mean_absolute_difference_in_changes_between_members_as_percent_of_their_mean_size": 22.2}, "r²SCAN+rVV10 against rev-vdW-DF2": {"on_each_member's_sign": {"agree": 2, "disagree": 0}, "on_each_pair's_order": {"agree": 0, "disagree": 0, "too_close_to_tell": 1}, "mean_difference": 0.085, "mean_absolute_difference_as_percent_of_the_mean_size": 9.8, "mean_absolute_difference_in_changes_between_members_as_percent_of_their_mean_size": 55.6}}}, {"quantity": "the deep state's energy over that on the face, in eV", "methods_and_checks": ["Plane-wave PAW DFT in VASP 6.6.1, with its usual datasets at 450 eV. rev-vdW-DF2 made the structures, from the proposals of the learned potential PET-MAD. RPBE, BEEF-vdW and r²SCAN+rVV10 are single points on those, with all lengths scaled to each one's own lattice. The face is an ideal one, in a small cell with no other defect, and energies are electronic unless they say otherwise. The shallow zone is the first 2 to 3 Å under the face, and the deep one the next as many. The values are for one atom going under, while any others stay on the face. Our check against measurements, mostly quoted ones, had only lone atoms in pure metals, with no halogen and only two on a lattice site. It added the interstitials' zero-point energies. For the deepest H's energy against the enthalpy of solution in the bulk, in 14 cases (H), rev-vdW-DF2 was off by a mean 0.11 eV (24% of their mean size), and by 21% in the changes between them, which met our mark. The first figure is 42% in RPBE, 52% in BEEF-vdW and 23% in r²SCAN+rVV10. For the face's state against the deepest, beside the enthalpy of segregation, in 15 cases (C, S, Si and H), rev-vdW-DF2 was off by a mean 0.29 eV (23% of their mean size), and by 56% in the changes between them, which missed our mark. The first figure is 25% in RPBE, 25% in BEEF-vdW and 30% in r²SCAN+rVV10. Those on a lattice site were off by 0.70 eV (50%) and 0.75 eV (79%), against measurements that we had marked beforehand as weak. For the barriers against measured ones, most of which are of diffusion in the bulk and were set beside the inner hop's, in 15 cases (C, H, N and O), rev-vdW-DF2 was off by a mean 0.24 eV (18% of their mean size), and by 34% in the changes between them, which missed our mark. The first figure is 17% in RPBE, 19% in BEEF-vdW and 19% in r²SCAN+rVV10."], "members": [{"member": "1.6 on each nm²", "rev-vdW-DF2": 1.13, "RPBE": 1.16, "BEEF-vdW": 1.23, "r²SCAN+rVV10": 1.21}, {"member": "9.8 on each nm²", "rev-vdW-DF2": 1.0, "RPBE": 1.07, "BEEF-vdW": 1.14, "r²SCAN+rVV10": 1.06}], "agreement": {"margin": 0.05, "all methods": {"on_each_member's_sign": {"agree": 2, "disagree": 0}, "on_each_pair's_order": {"agree": 1, "disagree": 0}}, "RPBE against rev-vdW-DF2": {"on_each_member's_sign": {"agree": 2, "disagree": 0}, "on_each_pair's_order": {"agree": 1, "disagree": 0}, "mean_difference": 0.05, "mean_absolute_difference_as_percent_of_the_mean_size": 4.7, "mean_absolute_difference_in_changes_between_members_as_percent_of_their_mean_size": 30.8}, "BEEF-vdW against rev-vdW-DF2": {"on_each_member's_sign": {"agree": 2, "disagree": 0}, "on_each_pair's_order": {"agree": 1, "disagree": 0}, "mean_difference": 0.12, "mean_absolute_difference_as_percent_of_the_mean_size": 11.3, "mean_absolute_difference_in_changes_between_members_as_percent_of_their_mean_size": 30.8}, "r²SCAN+rVV10 against rev-vdW-DF2": {"on_each_member's_sign": {"agree": 2, "disagree": 0}, "on_each_pair's_order": {"agree": 1, "disagree": 0}, "mean_difference": 0.07, "mean_absolute_difference_as_percent_of_the_mean_size": 6.6, "mean_absolute_difference_in_changes_between_members_as_percent_of_their_mean_size": 15.4}}}, {"quantity": "the barrier from the face to the shallow state, in eV", "methods_and_checks": ["Plane-wave PAW DFT in VASP 6.6.1, with its usual datasets at 450 eV. rev-vdW-DF2 made the structures, from the proposals of the learned potential PET-MAD. RPBE, BEEF-vdW and r²SCAN+rVV10 are single points on those, with all lengths scaled to each one's own lattice. The face is an ideal one, in a small cell with no other defect, and energies are electronic unless they say otherwise. The shallow zone is the first 2 to 3 Å under the face, and the deep one the next as many. The values are for one atom going under, while any others stay on the face. Our check against measurements, mostly quoted ones, had only lone atoms in pure metals, with no halogen and only two on a lattice site. It added the interstitials' zero-point energies. For the deepest H's energy against the enthalpy of solution in the bulk, in 14 cases (H), rev-vdW-DF2 was off by a mean 0.11 eV (24% of their mean size), and by 21% in the changes between them, which met our mark. The first figure is 42% in RPBE, 52% in BEEF-vdW and 23% in r²SCAN+rVV10. For the face's state against the deepest, beside the enthalpy of segregation, in 15 cases (C, S, Si and H), rev-vdW-DF2 was off by a mean 0.29 eV (23% of their mean size), and by 56% in the changes between them, which missed our mark. The first figure is 25% in RPBE, 25% in BEEF-vdW and 30% in r²SCAN+rVV10. Those on a lattice site were off by 0.70 eV (50%) and 0.75 eV (79%), against measurements that we had marked beforehand as weak. For the barriers against measured ones, most of which are of diffusion in the bulk and were set beside the inner hop's, in 15 cases (C, H, N and O), rev-vdW-DF2 was off by a mean 0.24 eV (18% of their mean size), and by 34% in the changes between them, which missed our mark. The first figure is 17% in RPBE, 19% in BEEF-vdW and 19% in r²SCAN+rVV10."], "members": [{"member": "1.6 on each nm²", "rev-vdW-DF2": 0.83, "RPBE": 0.9, "BEEF-vdW": 0.95, "r²SCAN+rVV10": 0.94}, {"member": "9.8 on each nm²", "rev-vdW-DF2": 1.13, "RPBE": 1.18, "BEEF-vdW": 1.26, "r²SCAN+rVV10": 1.21}], "agreement": {"margin": 0.05, "all methods": {"on_each_member's_sign": {"agree": 2, "disagree": 0}, "on_each_pair's_order": {"agree": 1, "disagree": 0}}, "RPBE against rev-vdW-DF2": {"on_each_member's_sign": {"agree": 2, "disagree": 0}, "on_each_pair's_order": {"agree": 1, "disagree": 0}, "mean_difference": 0.06, "mean_absolute_difference_as_percent_of_the_mean_size": 6.1, "mean_absolute_difference_in_changes_between_members_as_percent_of_their_mean_size": 6.7}, "BEEF-vdW against rev-vdW-DF2": {"on_each_member's_sign": {"agree": 2, "disagree": 0}, "on_each_pair's_order": {"agree": 1, "disagree": 0}, "mean_difference": 0.125, "mean_absolute_difference_as_percent_of_the_mean_size": 12.8, "mean_absolute_difference_in_changes_between_members_as_percent_of_their_mean_size": 3.3}, "r²SCAN+rVV10 against rev-vdW-DF2": {"on_each_member's_sign": {"agree": 2, "disagree": 0}, "on_each_pair's_order": {"agree": 1, "disagree": 0}, "mean_difference": 0.095, "mean_absolute_difference_as_percent_of_the_mean_size": 9.7, "mean_absolute_difference_in_changes_between_members_as_percent_of_their_mean_size": 10.0}}}, {"quantity": "the barrier from the shallow state to the deep state, in eV", "methods_and_checks": ["Plane-wave PAW DFT in VASP 6.6.1, with its usual datasets at 450 eV. rev-vdW-DF2 made the structures, from the proposals of the learned potential PET-MAD. RPBE, BEEF-vdW and r²SCAN+rVV10 are single points on those, with all lengths scaled to each one's own lattice. The face is an ideal one, in a small cell with no other defect, and energies are electronic unless they say otherwise. The shallow zone is the first 2 to 3 Å under the face, and the deep one the next as many. The values are for one atom going under, while any others stay on the face. Our check against measurements, mostly quoted ones, had only lone atoms in pure metals, with no halogen and only two on a lattice site. It added the interstitials' zero-point energies. For the deepest H's energy against the enthalpy of solution in the bulk, in 14 cases (H), rev-vdW-DF2 was off by a mean 0.11 eV (24% of their mean size), and by 21% in the changes between them, which met our mark. The first figure is 42% in RPBE, 52% in BEEF-vdW and 23% in r²SCAN+rVV10. For the face's state against the deepest, beside the enthalpy of segregation, in 15 cases (C, S, Si and H), rev-vdW-DF2 was off by a mean 0.29 eV (23% of their mean size), and by 56% in the changes between them, which missed our mark. The first figure is 25% in RPBE, 25% in BEEF-vdW and 30% in r²SCAN+rVV10. Those on a lattice site were off by 0.70 eV (50%) and 0.75 eV (79%), against measurements that we had marked beforehand as weak. For the barriers against measured ones, most of which are of diffusion in the bulk and were set beside the inner hop's, in 15 cases (C, H, N and O), rev-vdW-DF2 was off by a mean 0.24 eV (18% of their mean size), and by 34% in the changes between them, which missed our mark. The first figure is 17% in RPBE, 19% in BEEF-vdW and 19% in r²SCAN+rVV10."], "members": [{"member": "1.6 on each nm²", "rev-vdW-DF2": 0.53, "RPBE": 0.49, "BEEF-vdW": 0.52, "r²SCAN+rVV10": 0.54}, {"member": "9.8 on each nm²", "rev-vdW-DF2": 0.36, "RPBE": 0.35, "BEEF-vdW": 0.35, "r²SCAN+rVV10": 0.39}], "agreement": {"margin": 0.05, "all methods": {"on_each_member's_sign": {"agree": 2, "disagree": 0}, "on_each_pair's_order": {"agree": 1, "disagree": 0}}, "RPBE against rev-vdW-DF2": {"on_each_member's_sign": {"agree": 2, "disagree": 0}, "on_each_pair's_order": {"agree": 1, "disagree": 0}, "mean_difference": -0.025, "mean_absolute_difference_as_percent_of_the_mean_size": 5.6, "mean_absolute_difference_in_changes_between_members_as_percent_of_their_mean_size": 17.6}, "BEEF-vdW against rev-vdW-DF2": {"on_each_member's_sign": {"agree": 2, "disagree": 0}, "on_each_pair's_order": {"agree": 1, "disagree": 0}, "mean_difference": -0.01, "mean_absolute_difference_as_percent_of_the_mean_size": 2.2, "mean_absolute_difference_in_changes_between_members_as_percent_of_their_mean_size": 0.0}, "r²SCAN+rVV10 against rev-vdW-DF2": {"on_each_member's_sign": {"agree": 2, "disagree": 0}, "on_each_pair's_order": {"agree": 1, "disagree": 0}, "mean_difference": 0.02, "mean_absolute_difference_as_percent_of_the_mean_size": 4.5, "mean_absolute_difference_in_changes_between_members_as_percent_of_their_mean_size": 11.8}}}]}